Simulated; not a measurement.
{"material": "amorphous Al₀.₈Si₀.₂O₁.₃₇N₀.₁₅ on GaN", "family": "amorphous insulators on GaN and silicon carbide", "design": {"channel": "GaN", "host": "Al", "guest": "Si", "share": 0.2, "nitrogen": 0.1}, "what": "one periodic stack of amorphous Al₀.₈Si₀.₂O₁.₃₇N₀.₁₅ and GaN(0001), with two interfaces", "formula": "Al40Ga120H18N128O77Si10", "method": "Quenched from the melt with the learned potential PET-MAD, and partly relaxed in r²SCAN with the channel's inner planes held. The barriers use this stack's line-up, HSE06 edges for the channel, and dielectric-dependent PBE0 edges for the vibrating glass. The channel is two mirrored halves, whose backs are capped with hydrogen and face each other across a gap.", "check_against_measurements": {"summary": "Barriers for holes were compared with 18 photoemission values from three groups, mostly of simple oxides on GaN. A change of insulator within one group's values was 0.63 eV off, against 1.03 eV for predicting no change, but among the metal oxides alone it was hardly better than predicting no change. Barriers for electrons failed the same check (1.6 eV off, no better than no change), and oxynitrides, the interface's own dipole and the other properties are unchecked.", "properties": {"barrier for holes": {"bar": "missed, with an error in a change of 0.63 eV, where 0.5 was allowed and predicting no change gives 1.03", "least_change_taken_as_resolved": "0.65 eV"}}, "failed": {"barrier for electrons": "an error in a change of 1.63 eV, against a bar of 0.50 and 1.60 for predicting no change"}}, "known_limit": "Against 12 measured cases on GaN and SiC, ten of this method's conduction edges were within about 0.8 eV, as often high as low. MgO's was about 3 eV too low, and that of an oxide of Al and Ti 1.5 eV too high. So a change in the barrier for electrons between insulators was no better than predicting none.", "caveats": ["By our own rule, a cell is partly crystallised if its cations' strongest Bragg peak is over half a perfect crystal's. Glassy ones have 0.15 to 0.4 of it, and some lie between.", "The hybrid's gaps of these glasses can miss those of real films by about 2 eV either way. Silica's is 9.9 eV against a measured 8.9 (Afanas'ev and Stesmans, 2000), and MgO's barriers on GaN are 2.3 eV for holes and 0.1 for electrons, against a measured 1.2 and 2.8 (Supardan and colleagues, 2019)."], "against_photoemission": "This very pair wasn't compared. In the check's Al₂O₃ on GaN, the insulator's conduction edge over the channel's valence edge is 0.13 eV above the median of 3 series of measurements (whose values span 0.8 eV), and the barrier for holes is within 0.1 eV of the median of 2 series of measurements (whose values span 0.8 eV). Nitrogen moves the valence edge, and this design may miss by another amount.", "quench_ps": 13.8, "partly_crystallised": false, "strongest_bragg_peak_of_the_cations": 0.18, "barriers_ev": {"electrons": 2.156, "holes": 1.71}, "r2scan_gap_at_one_k_point_ev": 0.141, "largest_force_left_ev_angstrom": 0.06, "structure_from_learned_potential": {"lattice_angstrom": [[9.567, 5.524, 0.0], [-9.567, 5.524, 0.0], [0.0, 0.0, 47.084]], "sites_fractional": [["Ga", 0.0037, 0.4987, 0.5981], ["Ga", 0.1741, 0.8381, 0.6012], ["Ga", 0.9928, 0.99, 0.5982], ["Ga", 0.168, 0.3305, 0.5946], ["Ga", 0.328, 0.6614, 0.5948], ["Ga", 0.3375, 0.1703, 0.5955], ["Ga", 0.5031, 0.5067, 0.5951], ["Ga", 0.6631, 0.83, 0.5961], ["Ga", 0.5069, 0.9997, 0.593], ["Ga", 0.6688, 0.3295, 0.5927], ["Ga", 0.8379, 0.6621, 0.5967], ["Ga", 0.8369, 0.1688, 0.5949], ["N", 0.1648, 0.6694, 0.5837], ["N", 0.3364, 0.0007, 0.5835], ["N", 0.1598, 0.1579, 0.5834], ["N", 0.332, 0.4976, 0.5812], ["N", 0.4977, 0.8264, 0.5818], ["N", 0.5051, 0.3391, 0.5817], ["N", 0.673, 0.669, 0.5829], ["N", 0.8323, 0.9967, 0.584], ["N", 0.6712, 0.1644, 0.58], ["N", 0.8386, 0.4972, 0.5817], ["N", 0.006, 0.8335, 0.5847], ["N", 0.004, 0.3348, 0.5823], ["Ga", 0.1655, 0.6673, 0.5416], ["Ga", 0.3325, 0.9992, 0.5413], ["Ga", 0.1651, 0.1649, 0.5411], ["Ga", 0.3331, 0.4997, 0.5401], ["Ga", 0.4998, 0.8319, 0.5403], ["Ga", 0.5006, 0.3343, 0.5404], ["Ga", 0.6679, 0.6668, 0.541], ["Ga", 0.8336, 0.9995, 0.5412], ["Ga", 0.6674, 0.1666, 0.5394], ["Ga", 0.8349, 0.5001, 0.5407], ["Ga", 0.0017, 0.8336, 0.542], ["Ga", 0.0006, 0.3346, 0.5407], ["N", 0.0, 0.5, 0.5272], ["N", 0.1667, 0.8333, 0.5272], ["N", 0.0, 0.0, 0.5272], ["N", 0.1667, 0.3333, 0.5272], ["N", 0.3333, 0.6667, 0.5272], ["N", 0.3333, 0.1667, 0.5272], ["N", 0.5, 0.5, 0.5272], ["N", 0.6667, 0.8333, 0.5272], ["N", 0.5, 0.0, 0.5272], ["N", 0.6667, 0.3333, 0.5272], ["N", 0.8333, 0.6667, 0.5272], ["N", 0.8333, 0.1667, 0.5272], ["Ga", 0.0, 0.5, 0.4856], ["Ga", 0.1667, 0.8333, 0.4856], ["Ga", 0.0, 0.0, 0.4856], ["Ga", 0.1667, 0.3333, 0.4856], ["Ga", 0.3333, 0.6667, 0.4856], ["Ga", 0.3333, 0.1667, 0.4856], ["Ga", 0.5, 0.5, 0.4856], ["Ga", 0.6667, 0.8333, 0.4856], ["Ga", 0.5, 0.0, 0.4856], ["Ga", 0.6667, 0.3333, 0.4856], ["Ga", 0.8333, 0.6667, 0.4856], ["Ga", 0.8333, 0.1667, 0.4856], ["N", 0.1667, 0.6667, 0.472], ["N", 0.3333, 1.0, 0.472], ["N", 0.1667, 0.1667, 0.472], ["N", 0.3333, 0.5, 0.472], ["N", 0.5, 0.8333, 0.472], ["N", 0.5, 0.3333, 0.472], ["N", 0.6667, 0.6667, 0.472], ["N", 0.8333, 1.0, 0.472], ["N", 0.6667, 0.1667, 0.472], ["N", 0.8333, 0.5, 0.472], ["N", 0.0, 0.8333, 0.472], ["N", 1.0, 0.3333, 0.472], ["Ga", 0.1667, 0.6667, 0.4304], ["Ga", 0.3333, 1.0, 0.4304], ["Ga", 0.1667, 0.1667, 0.4304], ["Ga", 0.3333, 0.5, 0.4304], ["Ga", 0.5, 0.8333, 0.4304], ["Ga", 0.5, 0.3333, 0.4304], ["Ga", 0.6667, 0.6667, 0.4304], ["Ga", 0.8333, 1.0, 0.4304], ["Ga", 0.6667, 0.1667, 0.4304], ["Ga", 0.8333, 0.5, 0.4304], ["Ga", 0.0, 0.8333, 0.4304], ["Ga", 1.0, 0.3333, 0.4304], ["N", 0.0, 0.5, 0.4168], ["N", 0.1667, 0.8333, 0.4168], ["N", 0.0, 0.0, 0.4168], ["N", 0.1667, 0.3333, 0.4168], ["N", 0.3333, 0.6667, 0.4168], ["N", 0.3333, 0.1667, 0.4168], ["N", 0.5, 0.5, 0.4168], ["N", 0.6667, 0.8333, 0.4168], ["N", 0.5, 0.0, 0.4168], ["N", 0.6667, 0.3333, 0.4168], ["N", 0.8333, 0.6667, 0.4168], ["N", 0.8333, 0.1667, 0.4168], ["Ga", 0.0, 0.5, 0.3753], ["Ga", 0.1667, 0.8333, 0.3753], ["Ga", 0.0, 0.0, 0.3753], ["Ga", 0.1667, 0.3333, 0.3753], ["Ga", 0.3333, 0.6667, 0.3753], ["Ga", 0.3333, 0.1667, 0.3753], ["Ga", 0.5, 0.5, 0.3753], ["Ga", 0.6667, 0.8333, 0.3753], ["Ga", 0.5, 0.0, 0.3753], ["Ga", 0.6667, 0.3333, 0.3753], ["Ga", 0.8333, 0.6667, 0.3753], ["Ga", 0.8333, 0.1667, 0.3753], ["N", 0.1667, 0.6667, 0.3617], ["N", 0.3333, 1.0, 0.3617], ["N", 0.1667, 0.1667, 0.3617], ["N", 0.3333, 0.5, 0.3617], ["N", 0.5, 0.8333, 0.3617], ["N", 0.5, 0.3333, 0.3617], ["N", 0.6667, 0.6667, 0.3617], ["N", 0.8333, 1.0, 0.3617], ["N", 0.6667, 0.1667, 0.3617], ["N", 0.8333, 0.5, 0.3617], ["N", 0.0, 0.8333, 0.3617], ["N", 1.0, 0.3333, 0.3617], ["H", 0.3333, 1.0, 0.34], ["H", 0.1667, 0.1667, 0.34], ["H", 0.3333, 0.5, 0.34], ["H", 0.5, 0.8333, 0.34], ["H", 0.6667, 0.6667, 0.34], ["H", 0.6667, 0.1667, 0.34], ["H", 0.8333, 0.5, 0.34], ["H", 0.0, 0.8333, 0.34], ["H", 1.0, 0.3333, 0.34], ["Ga", 0.0008, 0.4978, 0.0001], ["Ga", 0.1702, 0.8365, 0.0023], ["Ga", 0.0025, 0.001, 0.0026], ["Ga", 0.1645, 0.3305, 0.0046], ["Ga", 0.3294, 0.6679, 0.9959], ["Ga", 0.3337, 0.1699, 0.0034], ["Ga", 0.5007, 0.5056, 0.9984], ["Ga", 0.665, 0.833, 0.0004], ["Ga", 0.5, 0.0011, 0.0016], ["Ga", 0.667, 0.3363, 0.0081], ["Ga", 0.8351, 0.6694, 0.9988], ["Ga", 0.8294, 0.1633, 0.0047], ["N", 0.1672, 0.6672, 0.0127], ["N", 0.3362, 0.0031, 0.0144], ["N", 0.1652, 0.1645, 0.0166], ["N", 0.3318, 0.5039, 0.0119], ["N", 0.4963, 0.8308, 0.0127], ["N", 0.5017, 0.3402, 0.0139], ["N", 0.6705, 0.6694, 0.0129], ["N", 0.8329, 0.9964, 0.014], ["N", 0.6632, 0.1668, 0.0151], ["N", 0.8354, 0.5039, 0.0129], ["N", 0.0009, 0.8328, 0.0135], ["N", 0.9966, 0.3306, 0.0157], ["Ga", 0.1679, 0.6664, 0.055], ["Ga", 0.3337, 0.0001, 0.0562], ["Ga", 0.166, 0.166, 0.0572], ["Ga", 0.3341, 0.5021, 0.0548], ["Ga", 0.4988, 0.8317, 0.055], ["Ga", 0.4988, 0.3349, 0.0564], ["Ga", 0.6676, 0.667, 0.0549], ["Ga", 0.8332, 0.9985, 0.0561], ["Ga", 0.6658, 0.1653, 0.0572], ["Ga", 0.836, 0.5029, 0.056], ["Ga", 0.9999, 0.8329, 0.0557], ["Ga", 0.9999, 0.3336, 0.0566], ["N", 0.0, 0.5, 0.0688], ["N", 0.1667, 0.8333, 0.0688], ["N", 0.0, 0.0, 0.0688], ["N", 0.1667, 0.3333, 0.0688], ["N", 0.3333, 0.6667, 0.0688], ["N", 0.3333, 0.1667, 0.0688], ["N", 0.5, 0.5, 0.0688], ["N", 0.6667, 0.8333, 0.0688], ["N", 0.5, 0.0, 0.0688], ["N", 0.6667, 0.3333, 0.0688], ["N", 0.8333, 0.6667, 0.0688], ["N", 0.8333, 0.1667, 0.0688], ["Ga", 0.0, 0.5, 0.1103], ["Ga", 0.1667, 0.8333, 0.1103], ["Ga", 0.0, 0.0, 0.1103], ["Ga", 0.1667, 0.3333, 0.1103], ["Ga", 0.3333, 0.6667, 0.1103], ["Ga", 0.3333, 0.1667, 0.1103], ["Ga", 0.5, 0.5, 0.1103], ["Ga", 0.6667, 0.8333, 0.1103], ["Ga", 0.5, 0.0, 0.1103], ["Ga", 0.6667, 0.3333, 0.1103], ["Ga", 0.8333, 0.6667, 0.1103], ["Ga", 0.8333, 0.1667, 0.1103], ["N", 0.1667, 0.6667, 0.1239], ["N", 0.3333, 1.0, 0.1239], ["N", 0.1667, 0.1667, 0.1239], ["N", 0.3333, 0.5, 0.1239], ["N", 0.5, 0.8333, 0.1239], ["N", 0.5, 0.3333, 0.1239], ["N", 0.6667, 0.6667, 0.1239], ["N", 0.8333, 1.0, 0.1239], ["N", 0.6667, 0.1667, 0.1239], ["N", 0.8333, 0.5, 0.1239], ["N", 0.0, 0.8333, 0.1239], ["N", 1.0, 0.3333, 0.1239], ["Ga", 0.1667, 0.6667, 0.1655], ["Ga", 0.3333, 1.0, 0.1655], ["Ga", 0.1667, 0.1667, 0.1655], ["Ga", 0.3333, 0.5, 0.1655], ["Ga", 0.5, 0.8333, 0.1655], ["Ga", 0.5, 0.3333, 0.1655], ["Ga", 0.6667, 0.6667, 0.1655], ["Ga", 0.8333, 1.0, 0.1655], ["Ga", 0.6667, 0.1667, 0.1655], ["Ga", 0.8333, 0.5, 0.1655], ["Ga", 0.0, 0.8333, 0.1655], ["Ga", 1.0, 0.3333, 0.1655], ["N", 0.0, 0.5, 0.1791], ["N", 0.1667, 0.8333, 0.1791], ["N", 0.0, 0.0, 0.1791], ["N", 0.1667, 0.3333, 0.1791], ["N", 0.3333, 0.6667, 0.1791], ["N", 0.3333, 0.1667, 0.1791], ["N", 0.5, 0.5, 0.1791], ["N", 0.6667, 0.8333, 0.1791], ["N", 0.5, 0.0, 0.1791], ["N", 0.6667, 0.3333, 0.1791], ["N", 0.8333, 0.6667, 0.1791], ["N", 0.8333, 0.1667, 0.1791], ["Ga", 0.0, 0.5, 0.2206], ["Ga", 0.1667, 0.8333, 0.2206], ["Ga", 0.0, 0.0, 0.2206], ["Ga", 0.1667, 0.3333, 0.2206], ["Ga", 0.3333, 0.6667, 0.2206], ["Ga", 0.3333, 0.1667, 0.2206], ["Ga", 0.5, 0.5, 0.2206], ["Ga", 0.6667, 0.8333, 0.2206], ["Ga", 0.5, 0.0, 0.2206], ["Ga", 0.6667, 0.3333, 0.2206], ["Ga", 0.8333, 0.6667, 0.2206], ["Ga", 0.8333, 0.1667, 0.2206], ["N", 0.1667, 0.6667, 0.2342], ["N", 0.3333, 1.0, 0.2342], ["N", 0.1667, 0.1667, 0.2342], ["N", 0.3333, 0.5, 0.2342], ["N", 0.5, 0.8333, 0.2342], ["N", 0.5, 0.3333, 0.2342], ["N", 0.6667, 0.6667, 0.2342], ["N", 0.8333, 1.0, 0.2342], ["N", 0.6667, 0.1667, 0.2342], ["N", 0.8333, 0.5, 0.2342], ["N", 0.0, 0.8333, 0.2342], ["N", 1.0, 0.3333, 0.2342], ["H", 0.3333, 1.0, 0.2559], ["H", 0.1667, 0.1667, 0.2559], ["H", 0.3333, 0.5, 0.2559], ["H", 0.5, 0.8333, 0.2559], ["H", 0.6667, 0.6667, 0.2559], ["H", 0.6667, 0.1667, 0.2559], ["H", 0.8333, 0.5, 0.2559], ["H", 0.0, 0.8333, 0.2559], ["H", 1.0, 0.3333, 0.2559], ["Al", 0.9942, 0.2376, 0.8491], ["Al", 0.3424, 0.3559, 0.6452], ["O", 0.1902, 0.8649, 0.9616], ["O", 0.7281, 0.7359, 0.6786], ["Si", 0.78, 0.8733, 0.6596], ["Si", 0.1743, 0.1704, 0.9523], ["Al", 0.5392, 0.2934, 0.6798], ["Al", 0.308, 0.6704, 0.9151], ["O", 0.4572, 0.5512, 0.7446], ["Al", 0.0613, 0.8817, 0.6648], ["Al", 0.4017, 0.6539, 0.7651], ["O", 0.5388, 0.0031, 0.7723], ["Al", 0.3535, 0.9835, 0.8743], ["Al", 0.1619, 0.9145, 0.7644], ["Si", 0.0586, 0.3534, 0.8947], ["O", 0.7867, 0.2412, 0.683], ["O", 0.785, 0.4858, 0.9066], ["O", 0.1464, 0.0377, 0.6838], ["O", 0.256, 0.5391, 0.7824], ["O", 0.1174, 0.2716, 0.9663], ["O", 0.5479, 0.7392, 0.7935], ["Al", 0.832, 0.4757, 0.6462], ["Al", 0.4264, 0.4709, 0.7075], ["Al", 0.4674, 0.681, 0.6531], ["Al", 0.7709, 0.6143, 0.6909], ["O", 0.1724, 0.3343, 0.6354], ["O", 0.3888, 0.3734, 0.8823], ["O", 0.9618, 0.7266, 0.6888], ["Al", 0.6679, 0.0126, 0.9465], ["O", 0.2902, 0.1029, 0.8792], ["Al", 0.0362, 0.8492, 0.9466], ["O", 0.3331, 0.0845, 0.759], ["Al", 0.7279, 0.7996, 0.7817], ["N", 0.6848, 0.8904, 0.8608], ["O", 0.978, 0.2508, 0.9203], ["N", 0.1988, 0.8461, 0.6441], ["O", 0.3176, 0.1967, 0.9661], ["O", 0.4717, 0.3808, 0.8299], ["Al", 0.5795, 0.691, 0.9404], ["O", 0.3271, 0.5114, 0.8404], ["Al", 0.7111, 0.0847, 0.7655], ["O", 0.5467, 0.0073, 0.631], ["O", 0.2975, 0.2816, 0.7222], ["O", 0.1896, 0.8556, 0.856], ["O", 0.8513, 0.6325, 0.6341], ["Al", 0.4331, 0.0576, 0.7856], ["Al", 0.6236, 0.7414, 0.8862], ["O", 0.5661, 0.2626, 0.7169], ["O", 0.4351, 0.8341, 0.6753], ["Si", 0.9682, 0.055, 0.756], ["O", 0.6552, 0.8524, 0.9601], ["Al", 0.8223, 0.638, 0.9218], ["N", 0.9152, 0.3431, 0.8745], ["Si", 0.2438, 0.2197, 0.8865], ["O", 0.7825, 0.9949, 0.6785], ["Al", 0.9521, 0.2235, 0.7988], ["O", 0.2696, 0.9198, 0.7993], ["O", 0.9494, 0.0994, 0.8246], ["Si", 0.1739, 0.7917, 0.8221], ["O", 0.6892, 0.3427, 0.8482], ["O", 0.9327, 0.9178, 0.6424], ["O", 0.7276, 0.6707, 0.7615], ["O", 0.0419, 0.2556, 0.685], ["O", 0.3514, 0.2158, 0.6323], ["Al", 0.8274, 0.4533, 0.8731], ["O", 0.6192, 0.53, 0.7151], ["O", 0.0004, 0.4596, 0.9633], ["O", 0.5091, 0.1299, 0.6685], ["N", 0.7838, 0.7874, 0.8179], ["Al", 0.864, 0.1421, 0.7008], ["O", 0.7947, 0.9696, 0.7657], ["N", 0.5323, 0.0387, 0.8603], ["O", 0.9726, 0.077, 0.7219], ["Al", 0.7567, 0.3177, 0.7148], ["Si", 0.4264, 0.4603, 0.8529], ["O", 0.9676, 0.9183, 0.8668], ["Si", 0.6043, 0.3666, 0.8208], ["O", 0.2118, 0.6742, 0.8274], ["Al", 0.0141, 0.3183, 0.6512], ["O", 0.5167, 0.5475, 0.9612], ["Al", 0.6697, 0.1769, 0.8338], ["N", 0.0095, 0.4885, 0.6414], ["Al", 0.167, 0.6603, 0.6535], ["Al", 0.6827, 0.1625, 0.6503], ["O", 0.1689, 0.5158, 0.9034], ["Al", 0.9727, 0.2993, 0.9534], ["Al", 0.1343, 0.1676, 0.7012], ["O", 0.709, 0.7069, 0.9148], ["O", 0.3265, 0.709, 0.9548], ["Al", 0.8675, 0.9375, 0.842], ["O", 0.5062, 0.0005, 0.9607], ["O", 0.4264, 0.365, 0.6777], ["O", 0.3142, 0.6608, 0.6348], ["O", 0.8815, 0.494, 0.721], ["O", 0.7164, 0.4452, 0.6757], ["O", 0.0476, 0.3643, 0.8213], ["O", 0.6646, 0.0099, 0.9104], ["Al", 0.0199, 0.8013, 0.8735], ["O", 0.8521, 0.1848, 0.6344], ["O", 0.0239, 0.7487, 0.8088], ["Al", 0.3412, 0.8758, 0.9458], ["O", 1.0, 0.7795, 0.9119], ["O", 0.8987, 0.6313, 0.8578], ["O", 0.7843, 0.1829, 0.7337], ["O", 0.3916, 0.7512, 0.738], ["O", 0.8757, 0.7001, 0.959], ["O", 0.466, 0.5294, 0.6337], ["Al", 0.4038, 0.9542, 0.656], ["Al", 0.0358, 0.6577, 0.7153], ["N", 0.8154, 0.1887, 0.8621], ["O", 0.3997, 0.5933, 0.6877], ["Si", 0.6685, 0.0306, 0.8761], ["O", 0.7739, 0.1778, 0.7997], ["O", 0.0256, 0.2079, 0.7688], ["O", 0.0442, 0.0064, 0.9608], ["O", 0.57, 0.6166, 0.8582], ["O", 0.7274, 0.5041, 0.8071], ["O", 0.0363, 0.967, 0.7671], ["O", 0.325, 0.8486, 0.9086], ["O", 0.1963, 0.1818, 0.9195], ["O", 0.1148, 0.7773, 0.7423], ["O", 0.7025, 0.315, 0.631], ["Si", 0.5962, 0.534, 0.7496], ["Al", 0.6056, 0.7468, 0.8298], ["O", 0.5334, 0.3802, 0.7631], ["Al", 0.423, 0.2421, 0.7397], ["N", 0.1221, 0.2637, 0.8748], ["Al", 0.8531, 0.664, 0.821], ["Al", 0.35, 0.7169, 0.7034], ["O", 0.5446, 0.2041, 0.8089], ["O", 0.643, 0.8132, 0.6368], ["Al", 0.2099, 0.5228, 0.8167], ["O", 0.4797, 0.6972, 0.9103], ["O", 0.8095, 0.1527, 0.9651], ["O", 0.1697, 0.6519, 0.6925]]}, "structure_after_r2scan": {"lattice_angstrom": [[9.567, 5.524, 0.0], [-9.567, 5.524, 0.0], [0.0, 0.0, 47.084]], "sites_fractional": [["Ga", 0.0015, 0.4982, 0.5979], ["Ga", 0.1725, 0.8381, 0.6008], ["Ga", 0.9908, 0.9897, 0.5984], ["Ga", 0.1661, 0.3302, 0.5944], ["Ga", 0.3262, 0.6605, 0.5946], ["Ga", 0.3359, 0.1709, 0.5952], ["Ga", 0.5016, 0.5064, 0.5953], ["Ga", 0.6617, 0.8298, 0.5961], ["Ga", 0.5055, 0.9995, 0.5927], ["Ga", 0.6678, 0.3296, 0.5924], ["Ga", 0.8366, 0.6619, 0.5963], ["Ga", 0.8354, 0.1685, 0.5947], ["N", 0.1634, 0.669, 0.5834], ["N", 0.3356, 0.0015, 0.5833], ["N", 0.1581, 0.1578, 0.5831], ["N", 0.3308, 0.4971, 0.581], ["N", 0.4962, 0.8259, 0.5817], ["N", 0.5045, 0.3398, 0.5816], ["N", 0.6714, 0.6689, 0.5829], ["N", 0.8305, 0.9963, 0.5838], ["N", 0.6699, 0.1643, 0.5797], ["N", 0.8372, 0.497, 0.5813], ["N", 0.0045, 0.8336, 0.5843], ["N", 0.0025, 0.3347, 0.582], ["Ga", 0.1652, 0.6673, 0.5416], ["Ga", 0.3323, 0.9993, 0.5413], ["Ga", 0.1646, 0.1648, 0.5412], ["Ga", 0.333, 0.4997, 0.5401], ["Ga", 0.4996, 0.8318, 0.5403], ["Ga", 0.5007, 0.3347, 0.5404], ["Ga", 0.6676, 0.6667, 0.541], ["Ga", 0.8335, 0.9994, 0.5412], ["Ga", 0.6674, 0.1666, 0.5393], ["Ga", 0.8349, 0.5001, 0.5405], ["Ga", 0.0016, 0.8338, 0.542], ["Ga", 0.0006, 0.3347, 0.5407], ["N", 0.0, 0.5, 0.5272], ["N", 0.1667, 0.8333, 0.5272], ["N", 0.0, 0.0, 0.5272], ["N", 0.1667, 0.3333, 0.5272], ["N", 0.3333, 0.6667, 0.5272], ["N", 0.3333, 0.1667, 0.5272], ["N", 0.5, 0.5, 0.5272], ["N", 0.6667, 0.8333, 0.5272], ["N", 0.5, 0.0, 0.5272], ["N", 0.6667, 0.3333, 0.5272], ["N", 0.8333, 0.6667, 0.5272], ["N", 0.8333, 0.1667, 0.5272], ["Ga", 0.0, 0.5, 0.4856], ["Ga", 0.1667, 0.8333, 0.4856], ["Ga", 0.0, 0.0, 0.4856], ["Ga", 0.1667, 0.3333, 0.4856], ["Ga", 0.3333, 0.6667, 0.4856], ["Ga", 0.3333, 0.1667, 0.4856], ["Ga", 0.5, 0.5, 0.4856], ["Ga", 0.6667, 0.8333, 0.4856], ["Ga", 0.5, 0.0, 0.4856], ["Ga", 0.6667, 0.3333, 0.4856], ["Ga", 0.8333, 0.6667, 0.4856], ["Ga", 0.8333, 0.1667, 0.4856], ["N", 0.1667, 0.6667, 0.472], ["N", 0.3333, 1.0, 0.472], ["N", 0.1667, 0.1667, 0.472], ["N", 0.3333, 0.5, 0.472], ["N", 0.5, 0.8333, 0.472], ["N", 0.5, 0.3333, 0.472], ["N", 0.6667, 0.6667, 0.472], ["N", 0.8333, 1.0, 0.472], ["N", 0.6667, 0.1667, 0.472], ["N", 0.8333, 0.5, 0.472], ["N", 0.0, 0.8333, 0.472], ["N", 1.0, 0.3333, 0.472], ["Ga", 0.1667, 0.6667, 0.4304], ["Ga", 0.3333, 1.0, 0.4304], ["Ga", 0.1667, 0.1667, 0.4304], ["Ga", 0.3333, 0.5, 0.4304], ["Ga", 0.5, 0.8333, 0.4304], ["Ga", 0.5, 0.3333, 0.4304], ["Ga", 0.6667, 0.6667, 0.4304], ["Ga", 0.8333, 1.0, 0.4304], ["Ga", 0.6667, 0.1667, 0.4304], ["Ga", 0.8333, 0.5, 0.4304], ["Ga", 0.0, 0.8333, 0.4304], ["Ga", 1.0, 0.3333, 0.4304], ["N", 0.0, 0.5, 0.4168], ["N", 0.1667, 0.8333, 0.4168], ["N", 0.0, 0.0, 0.4168], ["N", 0.1667, 0.3333, 0.4168], ["N", 0.3333, 0.6667, 0.4168], ["N", 0.3333, 0.1667, 0.4168], ["N", 0.5, 0.5, 0.4168], ["N", 0.6667, 0.8333, 0.4168], ["N", 0.5, 0.0, 0.4168], ["N", 0.6667, 0.3333, 0.4168], ["N", 0.8333, 0.6667, 0.4168], ["N", 0.8333, 0.1667, 0.4168], ["Ga", 0.0, 0.5, 0.3753], ["Ga", 0.1667, 0.8333, 0.3753], ["Ga", 0.0, 0.0, 0.3753], ["Ga", 0.1667, 0.3333, 0.3753], ["Ga", 0.3333, 0.6667, 0.3753], ["Ga", 0.3333, 0.1667, 0.3753], ["Ga", 0.5, 0.5, 0.3753], ["Ga", 0.6667, 0.8333, 0.3753], ["Ga", 0.5, 0.0, 0.3753], ["Ga", 0.6667, 0.3333, 0.3753], ["Ga", 0.8333, 0.6667, 0.3753], ["Ga", 0.8333, 0.1667, 0.3753], ["N", 0.1667, 0.6667, 0.3617], ["N", 0.3333, 1.0, 0.3617], ["N", 0.1667, 0.1667, 0.3617], ["N", 0.3333, 0.5, 0.3617], ["N", 0.5, 0.8333, 0.3617], ["N", 0.5, 0.3333, 0.3617], ["N", 0.6667, 0.6667, 0.3617], ["N", 0.8333, 1.0, 0.3617], ["N", 0.6667, 0.1667, 0.3617], ["N", 0.8333, 0.5, 0.3617], ["N", 0.0, 0.8333, 0.3617], ["N", 1.0, 0.3333, 0.3617], ["H", 0.3333, 1.0, 0.34], ["H", 0.1667, 0.1667, 0.34], ["H", 0.3333, 0.5, 0.34], ["H", 0.5, 0.8333, 0.34], ["H", 0.6667, 0.6667, 0.34], ["H", 0.6667, 0.1667, 0.34], ["H", 0.8333, 0.5, 0.34], ["H", 0.0, 0.8333, 0.34], ["H", 1.0, 0.3333, 0.34], ["Ga", 0.9976, 0.4988, 0.9997], ["Ga", 0.1707, 0.838, 0.0019], ["Ga", 0.0018, 0.002, 0.0021], ["Ga", 0.1642, 0.3312, 0.0041], ["Ga", 0.3293, 0.6679, 0.9956], ["Ga", 0.3386, 0.1751, 0.0025], ["Ga", 0.4998, 0.5032, 0.9981], ["Ga", 0.6648, 0.8336, 0.9998], ["Ga", 0.5035, 0.0064, 0.0012], ["Ga", 0.666, 0.3403, 0.9904], ["Ga", 0.8344, 0.665, 0.9989], ["Ga", 0.826, 0.1646, 0.0042], ["N", 0.1687, 0.6695, 0.0123], ["N", 0.3363, 0.0042, 0.0139], ["N", 0.1649, 0.1647, 0.0159], ["N", 0.3302, 0.5045, 0.0119], ["N", 0.4958, 0.8312, 0.0121], ["N", 0.5004, 0.3424, 0.0137], ["N", 0.6705, 0.6707, 0.0125], ["N", 0.833, 0.9972, 0.0135], ["N", 0.6635, 0.1677, 0.0146], ["N", 0.8371, 0.505, 0.0131], ["N", 0.0013, 0.8348, 0.013], ["N", 0.9967, 0.3305, 0.0152], ["Ga", 0.167, 0.6659, 0.0544], ["Ga", 0.3344, 0.001, 0.0556], ["Ga", 0.167, 0.1664, 0.0565], ["Ga", 0.3346, 0.502, 0.0544], ["Ga", 0.4987, 0.8326, 0.0544], ["Ga", 0.5024, 0.3359, 0.0543], ["Ga", 0.6675, 0.6667, 0.0544], ["Ga", 0.8329, 0.9993, 0.0555], ["Ga", 0.6653, 0.1683, 0.0551], ["Ga", 0.8325, 0.4993, 0.0539], ["Ga", 0.9992, 0.8321, 0.0552], ["Ga", 0.9993, 0.3336, 0.0561], ["N", 0.0, 0.5, 0.0688], ["N", 0.1667, 0.8333, 0.0688], ["N", 0.0, 0.0, 0.0688], ["N", 0.1667, 0.3333, 0.0688], ["N", 0.3333, 0.6667, 0.0688], ["N", 0.3333, 0.1667, 0.0688], ["N", 0.5, 0.5, 0.0688], ["N", 0.6667, 0.8333, 0.0688], ["N", 0.5, 0.0, 0.0688], ["N", 0.6667, 0.3333, 0.0688], ["N", 0.8333, 0.6667, 0.0688], ["N", 0.8333, 0.1667, 0.0688], ["Ga", 0.0, 0.5, 0.1103], ["Ga", 0.1667, 0.8333, 0.1103], ["Ga", 0.0, 0.0, 0.1103], ["Ga", 0.1667, 0.3333, 0.1103], ["Ga", 0.3333, 0.6667, 0.1103], ["Ga", 0.3333, 0.1667, 0.1103], ["Ga", 0.5, 0.5, 0.1103], ["Ga", 0.6667, 0.8333, 0.1103], ["Ga", 0.5, 0.0, 0.1103], ["Ga", 0.6667, 0.3333, 0.1103], ["Ga", 0.8333, 0.6667, 0.1103], ["Ga", 0.8333, 0.1667, 0.1103], ["N", 0.1667, 0.6667, 0.1239], ["N", 0.3333, 1.0, 0.1239], ["N", 0.1667, 0.1667, 0.1239], ["N", 0.3333, 0.5, 0.1239], ["N", 0.5, 0.8333, 0.1239], ["N", 0.5, 0.3333, 0.1239], ["N", 0.6667, 0.6667, 0.1239], ["N", 0.8333, 1.0, 0.1239], ["N", 0.6667, 0.1667, 0.1239], ["N", 0.8333, 0.5, 0.1239], ["N", 0.0, 0.8333, 0.1239], ["N", 1.0, 0.3333, 0.1239], ["Ga", 0.1667, 0.6667, 0.1655], ["Ga", 0.3333, 1.0, 0.1655], ["Ga", 0.1667, 0.1667, 0.1655], ["Ga", 0.3333, 0.5, 0.1655], ["Ga", 0.5, 0.8333, 0.1655], ["Ga", 0.5, 0.3333, 0.1655], ["Ga", 0.6667, 0.6667, 0.1655], ["Ga", 0.8333, 1.0, 0.1655], ["Ga", 0.6667, 0.1667, 0.1655], ["Ga", 0.8333, 0.5, 0.1655], ["Ga", 0.0, 0.8333, 0.1655], ["Ga", 1.0, 0.3333, 0.1655], ["N", 0.0, 0.5, 0.1791], ["N", 0.1667, 0.8333, 0.1791], ["N", 0.0, 0.0, 0.1791], ["N", 0.1667, 0.3333, 0.1791], ["N", 0.3333, 0.6667, 0.1791], ["N", 0.3333, 0.1667, 0.1791], ["N", 0.5, 0.5, 0.1791], ["N", 0.6667, 0.8333, 0.1791], ["N", 0.5, 0.0, 0.1791], ["N", 0.6667, 0.3333, 0.1791], ["N", 0.8333, 0.6667, 0.1791], ["N", 0.8333, 0.1667, 0.1791], ["Ga", 0.0, 0.5, 0.2206], ["Ga", 0.1667, 0.8333, 0.2206], ["Ga", 0.0, 0.0, 0.2206], ["Ga", 0.1667, 0.3333, 0.2206], ["Ga", 0.3333, 0.6667, 0.2206], ["Ga", 0.3333, 0.1667, 0.2206], ["Ga", 0.5, 0.5, 0.2206], ["Ga", 0.6667, 0.8333, 0.2206], ["Ga", 0.5, 0.0, 0.2206], ["Ga", 0.6667, 0.3333, 0.2206], ["Ga", 0.8333, 0.6667, 0.2206], ["Ga", 0.8333, 0.1667, 0.2206], ["N", 0.1667, 0.6667, 0.2342], ["N", 0.3333, 1.0, 0.2342], ["N", 0.1667, 0.1667, 0.2342], ["N", 0.3333, 0.5, 0.2342], ["N", 0.5, 0.8333, 0.2342], ["N", 0.5, 0.3333, 0.2342], ["N", 0.6667, 0.6667, 0.2342], ["N", 0.8333, 1.0, 0.2342], ["N", 0.6667, 0.1667, 0.2342], ["N", 0.8333, 0.5, 0.2342], ["N", 0.0, 0.8333, 0.2342], ["N", 1.0, 0.3333, 0.2342], ["H", 0.3333, 1.0, 0.2559], ["H", 0.1667, 0.1667, 0.2559], ["H", 0.3333, 0.5, 0.2559], ["H", 0.5, 0.8333, 0.2559], ["H", 0.6667, 0.6667, 0.2559], ["H", 0.6667, 0.1667, 0.2559], ["H", 0.8333, 0.5, 0.2559], ["H", 0.0, 0.8333, 0.2559], ["H", 1.0, 0.3333, 0.2559], ["Al", 0.9921, 0.2426, 0.8483], ["Al", 0.3396, 0.359, 0.6452], ["O", 0.1885, 0.8656, 0.9608], ["O", 0.7284, 0.7375, 0.6784], ["Si", 0.777, 0.8738, 0.6594], ["Si", 0.1733, 0.1696, 0.9515], ["Al", 0.5343, 0.2936, 0.6798], ["Al", 0.3065, 0.6741, 0.9148], ["O", 0.4523, 0.5507, 0.7441], ["Al", 0.0576, 0.8804, 0.6645], ["Al", 0.4012, 0.6587, 0.7647], ["O", 0.5347, 0.0063, 0.7703], ["Al", 0.3518, 0.9839, 0.8748], ["Al", 0.1565, 0.9101, 0.7659], ["Si", 0.0603, 0.3589, 0.8937], ["O", 0.7851, 0.2441, 0.6824], ["O", 0.7868, 0.4916, 0.9046], ["O", 0.1401, 0.0378, 0.6827], ["O", 0.2499, 0.5445, 0.7802], ["O", 0.1201, 0.2734, 0.9653], ["O", 0.5455, 0.7412, 0.7927], ["Al", 0.829, 0.4754, 0.6463], ["Al", 0.421, 0.4701, 0.7075], ["Al", 0.4632, 0.6839, 0.6533], ["Al", 0.7674, 0.6133, 0.6913], ["O", 0.1695, 0.3357, 0.6349], ["O", 0.3871, 0.3753, 0.8805], ["O", 0.9591, 0.7258, 0.6881], ["Al", 0.6693, 0.0166, 0.9462], ["O", 0.2881, 0.1048, 0.878], ["Al", 0.034, 0.8496, 0.9464], ["O", 0.3278, 0.0836, 0.759], ["Al", 0.725, 0.8002, 0.7812], ["N", 0.6806, 0.8906, 0.8598], ["O", 0.9788, 0.26, 0.9194], ["N", 0.1969, 0.8464, 0.6435], ["O", 0.3135, 0.1881, 0.9648], ["O", 0.4751, 0.3865, 0.8283], ["Al", 0.5751, 0.6941, 0.9402], ["O", 0.3315, 0.5155, 0.8369], ["Al", 0.7077, 0.0854, 0.765], ["O", 0.545, 0.0085, 0.6307], ["O", 0.2929, 0.2799, 0.7217], ["O", 0.1872, 0.8568, 0.8554], ["O", 0.8513, 0.6316, 0.6333], ["Al", 0.4317, 0.0601, 0.7854], ["Al", 0.6217, 0.7425, 0.8861], ["O", 0.5618, 0.2617, 0.7164], ["O", 0.432, 0.8313, 0.6743], ["Si", 0.963, 0.0529, 0.7554], ["O", 0.6568, 0.856, 0.9592], ["Al", 0.8189, 0.6374, 0.9223], ["N", 0.9177, 0.346, 0.8721], ["Si", 0.2423, 0.222, 0.8857], ["O", 0.7794, 0.9974, 0.6776], ["Al", 0.9493, 0.2221, 0.7982], ["O", 0.2707, 0.9211, 0.7992], ["O", 0.9457, 0.1007, 0.8241], ["Si", 0.1717, 0.7937, 0.822], ["O", 0.692, 0.3481, 0.8469], ["O", 0.9283, 0.9169, 0.6414], ["O", 0.7246, 0.6741, 0.76], ["O", 0.0391, 0.2558, 0.6847], ["O", 0.3504, 0.2214, 0.6315], ["Al", 0.8307, 0.4581, 0.8719], ["O", 0.6138, 0.5294, 0.7144], ["O", 0.0143, 0.4662, 0.9629], ["O", 0.506, 0.1309, 0.6679], ["N", 0.7814, 0.7897, 0.817], ["Al", 0.8613, 0.1428, 0.7007], ["O", 0.7898, 0.9689, 0.7644], ["N", 0.53, 0.0408, 0.8596], ["O", 0.9671, 0.0751, 0.7211], ["Al", 0.7522, 0.317, 0.7147], ["Si", 0.4266, 0.4632, 0.8514], ["O", 0.9654, 0.9175, 0.8656], ["Si", 0.6079, 0.372, 0.8197], ["O", 0.2054, 0.6727, 0.8262], ["Al", 0.0114, 0.3188, 0.6511], ["O", 0.5014, 0.5531, 0.9614], ["Al", 0.6668, 0.1789, 0.8337], ["N", 0.0069, 0.4884, 0.6409], ["Al", 0.1636, 0.6603, 0.6534], ["Al", 0.6811, 0.1634, 0.6501], ["O", 0.1701, 0.5232, 0.9006], ["Al", 0.9759, 0.3024, 0.9532], ["Al", 0.1301, 0.1665, 0.7012], ["O", 0.7041, 0.7048, 0.9144], ["O", 0.3249, 0.7125, 0.9533], ["Al", 0.8637, 0.9393, 0.8419], ["O", 0.5066, 0.9999, 0.9599], ["O", 0.4218, 0.3653, 0.6775], ["O", 0.31, 0.6605, 0.6342], ["O", 0.8751, 0.496, 0.7195], ["O", 0.7093, 0.4463, 0.6746], ["O", 0.0479, 0.3653, 0.8194], ["O", 0.6652, 0.012, 0.9097], ["Al", 0.0183, 0.8025, 0.8735], ["O", 0.8509, 0.1861, 0.6339], ["O", 0.0259, 0.757, 0.8066], ["Al", 0.3414, 0.8802, 0.9453], ["O", 0.997, 0.7809, 0.9113], ["O", 0.9034, 0.6353, 0.8558], ["O", 0.7813, 0.183, 0.7328], ["O", 0.3971, 0.7568, 0.737], ["O", 0.8745, 0.7018, 0.9586], ["O", 0.463, 0.5322, 0.6334], ["Al", 0.4022, 0.9547, 0.6558], ["Al", 0.0329, 0.6592, 0.7152], ["N", 0.8113, 0.19, 0.861], ["O", 0.3927, 0.5908, 0.6872], ["Si", 0.6651, 0.031, 0.8757], ["O", 0.7716, 0.1785, 0.7983], ["O", 0.0215, 0.2063, 0.7678], ["O", 0.0407, 0.0068, 0.9594], ["O", 0.5689, 0.6188, 0.8575], ["O", 0.7309, 0.5089, 0.8055], ["O", 0.032, 0.9652, 0.7659], ["O", 0.3249, 0.8554, 0.9074], ["O", 0.1955, 0.1869, 0.9186], ["O", 0.1139, 0.7797, 0.7417], ["O", 0.7024, 0.3152, 0.6304], ["Si", 0.5923, 0.5352, 0.7491], ["Al", 0.6032, 0.7484, 0.8294], ["O", 0.5306, 0.3812, 0.7623], ["Al", 0.4182, 0.2405, 0.7399], ["N", 0.1214, 0.267, 0.8736], ["Al", 0.8549, 0.6693, 0.82], ["Al", 0.3471, 0.7169, 0.7032], ["O", 0.5463, 0.2087, 0.8078], ["O", 0.6401, 0.8136, 0.6366], ["Al", 0.2076, 0.5242, 0.8149], ["O", 0.4775, 0.7004, 0.9092], ["O", 0.8146, 0.1532, 0.9642], ["O", 0.1672, 0.6535, 0.6921]]}, "definitions": "The barrier for holes is the channel's valence edge less the insulator's, and that for electrons is the insulator's conduction edge less the channel's. By our own rule, the glass's valence edge passes over one filled level for every 20 anions, which in oxides usually puts it 0.2 to 0.7 eV under the highest, and with nitrogen can put it further. Its conduction edge passes over up to as many empty levels that are spread over fewer than ten atoms.", "run_times": ["r²SCAN and HSE06 on the channel's crystal (4 atoms): 11 s on 16 vCPUs (Intel Xeon).", "melt, quench and vibrations of the glass with PET-MAD, 6 runs (126 atoms): 1,116 to 2,886 s each on 4 vCPUs (AMD EPYC, Intel Xeon).", "r²SCAN relaxation of the glass in the DFT code, 6 runs (126 atoms): 120 to 196 s each on 16 vCPUs (AMD EPYC, Intel Xeon).", "levels of the glass in the DFT code, once with HSE06 and twice with dielectric-dependent PBE0, 6 runs (126 atoms): 139 to 372 s each on 16 vCPUs (AMD EPYC).", "melt and quench of the insulator on the channel with PET-MAD, 10 runs (303 atoms): 729 to 2,901 s each on 16 vCPUs (AMD EPYC, Intel Xeon).", "r²SCAN relaxation of the stack in the DFT code, 10 runs (393 atoms): 311 to 972 s each on 16 vCPUs (AMD EPYC, Intel Xeon)."]}